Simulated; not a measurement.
{"formula": "NpHfS4", "space_group": "C2/m", "property": "band gap", "method": {"name": "HSE06, without phonons or spin–orbit coupling", "program": "dft", "known_error": "We have no test on such magnets, and in our tests on four magnetic dioxides of actinides HSE06 missed the measured gap by 0.3 eV on average."}, "notes": ["Whether the gap is direct is judged in the zone of the magnetic cell, which is twice as large as the crystal's primitive cell and folds its bands.", "Spin–orbit coupling, which is left out, splits a partly filled f shell, and may change this gap markedly.", "The remaining notes are on the crystal's structure and ground state.", "A partly filled 5f shell has several states in r²SCAN, and a calculation can end in one that is up to 0.1 eV per atom above the lowest, with another gap and another ranking of the magnetic orders.", "The ground state's moments on neptunium are the spins alone, without the orbital moments that spin–orbit coupling brings. The real moments on neptunium, and their order, may be quite different, or they may vanish.", "r²SCAN puts the filled 5f levels of neptunium too high and the empty ones too low, so the real gap may be much wider than r²SCAN's.", "r²SCAN+rVV10 can choose the wrong magnetic order, or give one to a crystal that really has none."], "caution": "The crystal's structure or ground state is in some doubt; see the notes after the results.", "values": {"band_gap_eV": 2.33, "gap_type": "indirect", "least_direct_gap_eV": 2.48, "band_gap_with_spin_orbit_eV": null}, "structure": {"cell": {"a": 11.92, "b": 3.827, "c": 6.67, "beta": 101.36}, "sites": [["Np", "2a", 0, 0, 0], ["Hf", "2d", 0, 0.5, 0.5], ["S", "4i", 0.1183, 0, 0.3873], ["S", "4i", 0.3785, 0, 0.1435]], "relaxed_in": "r²SCAN+rVV10", "starting_structure": "a calculated one from the Alexandria database"}, "ground_state": {"method": "r²SCAN+rVV10", "program": "dft", "energy_above_hull_meV_per_atom": 86, "band_gap_eV": 1.23, "band_gap_with_spin_orbit_eV": 1.14, "magnetic_order": "antiferromagnetic", "kind_of_order_is_decided_in_this_method": false}, "notes_on_the_results": {"notes": ["HSE06 with spin–orbit coupling isn't set up here for magnets. The change that the coupling makes in r²SCAN+rVV10 would leave a gap of 2.24 eV, but what it does to this partly filled shell there needn't hold in HSE06.", "The remaining notes are on the crystal's structure and ground state.", "The magnetic order is undecided, since the states that were compared may fill their orbitals differently.", "An earlier run with moments ended about 19 meV per atom below the ground state that is given, in a state of the electrons that the final runs didn't find again. So the crystal's energy is probably too high by about that, and the differences between its magnetic orders are in doubt."]}, "run_times": {"this_property": ["HSE06 single point with band energies, 2 runs (12 atoms, 24 k-points, bands at 5 k-points, spin-polarised): 5.5 to 9.9 min each on 16 vCPUs.", "PBEsol+U single point, 2 runs (12 atoms, 12 k-points, spin-polarised): 7 to 92 s each on 4 vCPUs (Intel Xeon).", "PBEsol+U search for the lowest filling of the orbitals (12 atoms, 12 k-points, spin-polarised, light settings): 79 s on 4 vCPUs (Intel Xeon).", "Together these used 4.3 vCPU-hours."]}}